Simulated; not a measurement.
{"formula": "MoS2", "space_group": "R3m", "property": "a dopant's or impurity's charge states, levels and formation energy", "of": {"defect": "Br on S's site", "site": ["S", "3a", 0, 0, 0.417]}, "series": ["Guests on S's site in MoS2 (R3m)", "Br on S's site in different crystals"], "results": {"r²SCAN+rVV10": {"method": {"name": "r²SCAN+rVV10 supercell at one k-point, searched from several starting structures in PBEsol, corrected for its size, and set against HSE06's band edges, with the energies of the states that are stable or nearly so from a larger supercell of 96 atoms at four k-points", "program": "VASP 6.6.1 for the supercells and the alignment of the band edges, and our DFT code for the host's permittivities, gap in HSE06 and competing phases, with our own scripts for the search, the relaxations and the size correction", "known_error": "As it's run here, 16 levels of single donors were 0.12 eV from measured ones on average, or 39% of their mean depth. It gave no value for 4 more, which may be the harder ones. The tests of the method as it's run here weren't blind: the calculation, and our rules for which values count, were refined after results on those cases had been seen, though nothing was fitted to them. With earlier builds and no larger supercell, a blind test missed our pass mark on 20 donors, whose depths were 0.15 eV from measured ones on average (75% of the mean depth). Formation energies were checked only for 8 interstitial 3d metals in Si, and were 0.43 eV (16%) from measured ones on average, and mostly too low.", "formation_energies": "They are VASP's, all shifted by under 0.01 eV, which is our DFT code's difference from it on single points at a charge of +1, each with its own elements. That is because VASP's PAW files here are lighter."}, "values": {"host_band_gap_in_HSE06_eV": 1.43, "stable_charges": [1, 0, -1], "transition_levels": [{"charges": "+1/0", "above_valence_band_eV": 1.0, "below_conduction_band_eV": 0.43}, {"charges": "0/-1", "above_valence_band_eV": 1.35, "below_conduction_band_eV": 0.08}], "formation_energy_with_fermi_level_at_valence_band_top_eV": {"+1": 0.59, "0": 1.59, "-1": 2.94}, "formation_energy_with_fermi_level_in_mid_gap_eV": 1.3, "growth_for_these_energies": {"favours_the_defect": "most", "chemical_potentials_from_elements_at_0_K_eV": {"Br": -1.3, "S": -1.49}, "in_equilibrium_with": ["solid MoSBr from the Materials Project"]}, "unpaired_electrons": {"+1": 0, "0": 1, "-1": 2}, "capture_of_a_carrier": {"check_of_the_relaxation_energy": {"method": "r²SCAN+rVV10 in VASP, on its own structures, corrected for each cell's size", "in_the_first_supercell_at_one_k_point_eV": 0.08, "in_96_atoms_with_four_k_points_eV": 0.13}, "charge_before": 0, "captures": "hole", "zero_phonon_line_eV": 1.0, "relaxation_energy_eV": 0.08, "mean_phonon_energy_meV": null, "huang_rhys_factor": null, "classical_barrier_to_nonradiative_capture_eV": null, "emission_peak_if_radiative_eV": 0.92, "emission_width_at_300_K_eV": 0.15}}, "bader_charges": {"method": "Bader's partition of r²SCAN+rVV10's density in our DFT code, on VASP's structures and spins, in units of e. They are usually much smaller than formal charges.", "by_the_cell's_charge": {"+1": {"guest": -0.34, "atom_that_it_replaces": -0.66, "nearest_neighbours": [{"element": "Mo", "count": 3, "mean_charge": 1.3, "in_the_perfect_crystal": 1.33}]}, "0": {"guest": -0.39, "atom_that_it_replaces": -0.66, "nearest_neighbours": [{"element": "Mo", "count": 3, "mean_charge": 1.27, "in_the_perfect_crystal": 1.33}, {"element": "S", "count": 2, "mean_charge": -0.67, "in_the_perfect_crystal": -0.66}]}, "−1": {"guest": -0.44, "atom_that_it_replaces": -0.66, "nearest_neighbours": [{"element": "Mo", "count": 3, "mean_charge": 1.24, "in_the_perfect_crystal": 1.33}, {"element": "S", "count": 6, "mean_charge": -0.69, "in_the_perfect_crystal": -0.66}]}}}, "second_code": {"method": "Our DFT code repeated the stable states in r²SCAN+rVV10 as single points on VASP's structures and spins, with its own PAW files and its own energies of the elements. It then searched each for a lower electronic state, with the spin free and the atoms held. The structures, the band edges, any change in a larger supercell and any hydrogen-like estimate are taken from the first calculation, so those aren't checked.", "levels_above_valence_band": {"(+1/0)": {"VASP_eV": 1.0, "dft_eV": 1.0, "difference_as_percent_of_the_gap": -0.2}, "(0/−1)": {"VASP_eV": 1.35, "dft_eV": 1.33, "difference_as_percent_of_the_gap": -1.1}}, "formation_energy_from_the_elements_in_mid_gap": {"VASP_eV": 1.49, "dft_eV": 1.49, "difference_as_percent": -0.2}, "search_by_charge": {"+1": "It found no state more than 0.05 eV lower.", "0": "It found no state more than 0.05 eV lower.", "−1": "It found no state more than 0.05 eV lower."}}, "g0w0": {"method": "Our DFT code ran G₀W₀ from r²SCAN, without spin–orbit coupling, on the host's own cell, with a k-mesh of 9×9×4, and on the defect's closed shells, with the supercell's 48 sites and one k-point. A closed shell's quasiparticle gives the level with the atoms held, and our own code corrects that for the cell's size, taking its charge as a point. It also adds the change that treating the layers as dielectric slabs makes to r²SCAN+rVV10's level in that cell. VASP's energy of the relaxation that follows is added where an electron leaves, and subtracted where one arrives. A level that takes several electrons at once is the mean of its steps. These levels weren't converged in the cell's size or checked against measurements, and a d or f level can depend strongly on the functional from which G₀W₀ starts.", "host's_gap_eV": 1.37, "levels": {"(+1/0)": {"r²SCAN+rVV10's_level_as_percent_of_HSE06's_gap": 70, "G₀W₀'s_level_above_its_valence_band_eV": 0.92, "as_percent_of_its_gap": 67, "steps": [{"from_charge": 1, "to_charge": 0, "G₀W₀'s_level_with_the_atoms_held_eV": 0.97, "r²SCAN+rVV10's_relaxation_energy_eV": 0.08, "change_in_a_larger_supercell_eV": 0.03}]}}}}, "HSE06": {"method": {"name": "HSE06 supercell at one k-point, with the atoms relaxed from where r²SCAN+rVV10 left them after a search in PBEsol, and corrected for its size, with r²SCAN+rVV10's changes of energy in a larger supercell of 96 atoms at four k-points", "program": "Our DFT code, after the semilocal runs in VASP 6.6.1, with our own scripts for the search, the relaxations and the size correction", "known_error": "As it's run here, 19 levels of single donors were 0.10 eV from measured ones on average, or 32% of their mean depth. It gave no value for 1 more, which may be the harder ones. The tests of the method as it's run here weren't blind: the calculation, and our rules for which values count, were refined after results on those cases had been seen, though nothing was fitted to them. With an earlier build of VASP, no larger supercell and the atoms held, a blind test missed our pass mark on 20 donors, whose depths were 0.13 eV from measured ones on average (59% of the mean depth)."}, "values": {"host_band_gap_eV": 1.3, "stable_charges": [1, 0, -1], "transition_levels": [{"charges": "+1/0", "above_valence_band_eV": 0.9, "below_conduction_band_eV": 0.4}, {"charges": "0/-1", "above_valence_band_eV": 1.24, "below_conduction_band_eV": 0.06}]}}, "DD-RSH-CAM": {"method": {"name": "DD-RSH-CAM supercell at one k-point, with the atoms relaxed from where r²SCAN+rVV10 left them after a search in PBEsol, and corrected for its size, with r²SCAN+rVV10's changes of energy in a larger supercell of 96 atoms at four k-points", "program": "Our DFT code, after the semilocal runs in VASP 6.6.1, with our own scripts for the search, the relaxations and the size correction", "known_error": "As it's run here, 20 levels of single donors were 0.15 eV from measured ones on average, or 50% of their mean depth, and mostly too deep. The tests of the method as it's run here weren't blind: the calculation, and our rules for which values count, were refined after results on those cases had been seen, though nothing was fitted to them. With an earlier build of VASP, no larger supercell and the atoms held, a blind test missed our pass mark on 17 donors, whose depths were 0.19 eV from measured ones on average (79% of the mean depth)."}, "values": {"host_band_gap_eV": 1.32, "stable_charges": [1, 0, -1], "transition_levels": [{"charges": "+1/0", "above_valence_band_eV": 0.88, "below_conduction_band_eV": 0.44}, {"charges": "0/-1", "above_valence_band_eV": 1.2, "below_conduction_band_eV": 0.12}]}}}, "formation_energy_from_the_elements_in_mid_gap": {"about": "The guest comes from its element at 0 K, and any atom that it replaces returns to its own, so no compound limits their chemical potentials. The Fermi level is in the middle of HSE06's gap, and each method has its own lowest charge there. The elements have r²SCAN's structures and magnetic orders in each method, but for weak moments and moves worth under 0.05 eV, and any change that r²SCAN found in a larger supercell is added in each. Unless it's noted otherwise, the r²SCAN and rev-vdW-DF2 values are VASP's, shifted by our DFT code's difference from it on single points in r²SCAN. The HSE06 value comes from the same code and supercells as its levels, with no dispersion forces. The rev-vdW-DF2 value comes from single points in VASP on r²SCAN's structures and spins, at each charge within 0.5 eV of the lowest in r²SCAN. HSE06's and rev-vdW-DF2's formation energies haven't been checked against measurements.", "r²SCAN+rVV10": {"program": "VASP, shifted towards our DFT code", "charge": 1, "energy_eV": 1.49}, "HSE06": {"program": "our DFT code", "charge": 1, "energy_eV": 1.55, "by_charge_with_fermi_level_at_valence_band_top_eV": {"+1": 0.9, "0": 1.8, "−1": 3.04}}, "rev-vdW-DF2": {"program": "VASP, shifted towards our DFT code", "charge": 1, "energy_eV": 1.55}, "agreement": {"on_the_sign": "they agree", "spread_eV": 0.06, "spread_as_percent_of_the_mean_size": 4}}, "explaining_quantities": {"about": "These are for the first supercell, and the charges that came out stable, except those whose energy is only an estimate. Each functional relaxes from the last one's structure, and stops once it's predicted to gain under 8 meV more (16 in r²SCAN, after its first step), so distances may be a few hundredths of an Å off its own minimum, or still the last one's. One k-point can split bonds that should be equal, by as much as 6% for a soft centre in a narrow gap, and so a splitting of that size doesn't show a real distortion. A guest's move off its site may be false too. Orbitals are Kohn–Sham ones at the supercell's one k-point, which misses the band edges, and count from that functional's own valence-band top with no correction for the cell's charge, so they aren't transition levels. The nearest atoms needn't all be bonded.", "host_band_edges_on_r²SCAN+rVV10's_structure_with_the_mean_potentials_aligned": {"r²SCAN+rVV10": {"valence_band_top_eV": 0.0, "conduction_band_bottom_eV": 1.03}, "HSE06": {"valence_band_top_eV": -0.29, "conduction_band_bottom_eV": 1.14}}, "host_static_permittivity_in_r²SCAN_principal_values": [5.9, 14.9, 14.9], "r²SCAN+rVV10": {"moments_and_shares": "within VASP's atomic spheres", "nearest_atoms_of_the_replaced_atom_Å": {"Mo": [2.4, 2.4, 2.4]}, "by_charge": {"+1": {"no_atom_moved_in_this_functional": true, "nearest_atoms_Å": {"Mo": [2.57, 2.58, 2.58], "S": [3.22]}, "guest_off_its_site_Å": 0.24, "largest_move_of_a_host_atom_Å": 0.08, "the_cell's_moment_μB": 0, "highest_filled_orbital": {"eV": -0.57, "percent_on_the_guest": 0}, "lowest_empty_orbital": {"eV": 0.93, "percent_on_the_guest": 6}}, "0": {"nearest_atoms_Å": {"Mo": [2.61, 2.61, 2.71], "S": [3.19, 3.19, 3.22, 3.22, 3.25, 3.25]}, "guest_off_its_site_Å": 0.31, "largest_move_of_a_host_atom_Å": 0.07, "the_cell's_moment_μB": 1, "moment_on_the_guest_μB": 0.05, "highest_filled_orbital": {"eV": 0.72, "percent_on_the_guest": 8}, "lowest_empty_orbital": {"eV": 1.0, "percent_on_the_guest": 5}}, "-1": {"nearest_atoms_Å": {"Mo": [2.69, 2.7, 2.71], "S": [3.21, 3.21, 3.22, 3.22, 3.22, 3.22, 3.31, 3.31, 3.31]}, "guest_off_its_site_Å": 0.35, "largest_move_of_a_host_atom_Å": 0.09, "the_cell's_moment_μB": 2, "moment_on_the_guest_μB": 0.09, "highest_filled_orbital": {"eV": 0.77, "percent_on_the_guest": 7}, "lowest_empty_orbital": {"eV": 1.11, "percent_on_the_guest": 1}}}}, "HSE06": {"moments_and_shares": "Hirshfeld's and Voronoi's, in our DFT code", "nearest_atoms_of_the_replaced_atom_Å": {"Mo": [2.39, 2.39, 2.39]}, "by_charge": {"+1": {"no_atom_moved_in_this_functional": true, "nearest_atoms_Å": {"Mo": [2.56, 2.56, 2.56]}, "guest_off_its_site_Å": 0.24, "largest_move_of_a_host_atom_Å": 0.08, "the_cell's_moment_μB": 0, "highest_filled_orbital": {"eV": -0.64, "percent_on_the_guest": 0}, "lowest_empty_orbital": {"eV": 1.37, "percent_on_the_guest": 4}}, "0": {"nearest_atoms_Å": {"Mo": [2.59, 2.59, 2.72], "S": [3.17, 3.17, 3.23, 3.23]}, "guest_off_its_site_Å": 0.31, "largest_move_of_a_host_atom_Å": 0.09, "the_cell's_moment_μB": 1, "moment_on_the_guest_μB": 0.08, "highest_filled_orbital": {"eV": 0.54, "percent_on_the_guest": 10}, "lowest_empty_orbital": {"eV": 1.44, "percent_on_the_guest": 4}}, "-1": {"nearest_atoms_Å": {"Mo": [2.69, 2.7, 2.7], "S": [3.22, 3.22, 3.22, 3.22, 3.23, 3.23, 3.33, 3.34, 3.34]}, "guest_off_its_site_Å": 0.34, "largest_move_of_a_host_atom_Å": 0.1, "the_cell's_moment_μB": 2, "moment_on_the_guest_μB": 0.14, "highest_filled_orbital": {"eV": 0.62, "percent_on_the_guest": 9}, "lowest_empty_orbital": {"eV": 1.58, "percent_on_the_guest": 2}}}}, "DD-RSH-CAM": {"moments_and_shares": "Hirshfeld's and Voronoi's, in our DFT code", "nearest_atoms_of_the_replaced_atom_Å": {"Mo": [2.39, 2.39, 2.39]}, "by_charge": {"+1": {"no_atom_moved_in_this_functional": true, "nearest_atoms_Å": {"Mo": [2.56, 2.56, 2.56]}, "guest_off_its_site_Å": 0.24, "largest_move_of_a_host_atom_Å": 0.08, "the_cell's_moment_μB": 0, "highest_filled_orbital": {"eV": -0.62, "percent_on_the_guest": 0}, "lowest_empty_orbital": {"eV": 1.38, "percent_on_the_guest": 5}}, "0": {"nearest_atoms_Å": {"Mo": [2.59, 2.59, 2.72], "S": [3.18, 3.18, 3.23, 3.23]}, "guest_off_its_site_Å": 0.31, "largest_move_of_a_host_atom_Å": 0.09, "the_cell's_moment_μB": 1, "moment_on_the_guest_μB": 0.08, "highest_filled_orbital": {"eV": 0.5, "percent_on_the_guest": 10}, "lowest_empty_orbital": {"eV": 1.44, "percent_on_the_guest": 5}}, "-1": {"nearest_atoms_Å": {"Mo": [2.69, 2.7, 2.7], "S": [3.22, 3.22, 3.22, 3.22, 3.23, 3.23, 3.33, 3.34, 3.34]}, "guest_off_its_site_Å": 0.35, "largest_move_of_a_host_atom_Å": 0.1, "the_cell's_moment_μB": 2, "moment_on_the_guest_μB": 0.14, "highest_filled_orbital": {"eV": 0.57, "percent_on_the_guest": 9}, "lowest_empty_orbital": {"eV": 1.57, "percent_on_the_guest": 2}}}}}, "structure": {"host": {"relaxed_in": "r²SCAN+rVV10", "relaxed_by": "our DFT code", "cell": {"a": 3.175, "c": 18.585}, "sites": [["Mo", "3a", 0, 0, 0], ["S", "3a", 0, 0, 0.2497], ["S", "3a", 0, 0, 0.417]], "starting_structure": "a measured one from the Crystallography Open Database"}, "defect_in_r²SCAN+rVV10": {"supercell_vectors_Å": [[6.351, -3.667, -6.195], [0.0, 7.333, -6.195], [6.351, 3.667, 6.195]], "the_16_nearest_atoms_from_the_guest_by_charge_Å": {"+1": [["Mo", 0.0, -1.87, -1.77], ["Mo", -1.62, 0.94, -1.77], ["Mo", 1.62, 0.94, -1.77], ["S", 3.21, 0.0, -0.23], ["S", -3.21, 0.0, -0.23], ["S", -1.6, -2.78, -0.24], ["S", 1.6, -2.78, -0.23], ["S", -1.61, 2.78, -0.23], ["S", 1.61, 2.78, -0.23], ["S", 0.0, 0.0, -3.27], ["S", 0.0, -1.84, 2.85], ["S", 1.6, 0.93, 2.85], ["S", -1.6, 0.93, 2.85], ["Mo", -3.16, -1.83, -1.79], ["Mo", 3.17, -1.83, -1.79], ["Mo", 0.0, 3.66, -1.79]], "0": [["Mo", 1.62, 0.9, -1.84], ["Mo", -1.62, 0.9, -1.84], ["Mo", 0.01, -1.94, -1.89], ["S", 1.6, 2.74, -0.3], ["S", -1.6, 2.74, -0.29], ["S", 3.21, -0.04, -0.31], ["S", -3.21, -0.04, -0.31], ["S", -1.59, -2.81, -0.31], ["S", 1.59, -2.82, -0.31], ["S", 1.6, 0.88, 2.79], ["S", -1.6, 0.88, 2.79], ["S", 0.0, -0.04, -3.35], ["S", 0.0, -1.89, 2.79], ["Mo", 0.0, 3.61, -1.85], ["Mo", 3.17, -1.87, -1.86], ["Mo", -3.17, -1.87, -1.86]], "-1": [["Mo", 0.0, -1.9, -1.91], ["Mo", 1.67, 0.93, -1.91], ["Mo", -1.67, 0.93, -1.91], ["S", 1.61, 2.76, -0.35], ["S", -1.61, 2.76, -0.35], ["S", 1.59, -2.78, -0.34], ["S", -1.59, -2.78, -0.34], ["S", 3.21, -0.01, -0.33], ["S", -3.21, -0.01, -0.33], ["S", 1.59, 0.91, 2.75], ["S", -1.6, 0.91, 2.75], ["S", 0.0, -1.85, 2.75], ["S", 0.0, 0.01, -3.38], ["Mo", 0.0, 3.67, -1.89], ["Mo", 3.17, -1.84, -1.89], ["Mo", -3.18, -1.84, -1.89]]}}}, "notes": {"on all the methods": ["Charges from +1 to −3 were calculated, in a supercell of 48 atoms whose images lie 9.6 Å apart. There, at one mean-value k-point, away from Γ, VASP relaxed 57 defect structures with PBEsol, and then, with r²SCAN+rVV10, the best at each charge that the defect held. A relaxation stops, often at its first step in the second functional, once it is predicted to gain under 4 meV more in the first or 8 meV in the second (16 after its first step), and that gain is counted. One that runs out of steps may have up to 50 meV left. The size correction (after Kumagai and Oba) uses a static permittivity of 5.9 to 14.9 by axis. That correction takes the crystal as uniform, and served for the search's comparisons of sites, structures and spins in PBEsol and r²SCAN+rVV10, and for relaxation energies. For the formation energies and levels it was then replaced, in each functional and supercell, by a like correction for a Gaussian charge in a stack of dielectric slabs, one for each layer, with 0.7 Å of vacuum between them and the same overall permittivities. That includes a dipole across the nearest gap between layers, whose size was matched to the far atoms' potentials. None of the tests against measurements used the slabs. Of the structures in PBEsol, 20 began from random distortions on the reported site, at charges of +1, 0 and −1. Where PBEsol left other forms near the best there, the lowest few were relaxed in r²SCAN+rVV10 too. That stage found no clearly lower state that is counted. Each of two sites of S had its own search through the charges. The numbers here are for the site S2, on which the defect costs least in r²SCAN+rVV10, to within 0.05 eV, at a charge of 0.", "Each layer's mean position in its plane was held, since in a supercell one defect can make whole layers slide, as it couldn't in a large crystal.", "The levels on the other site are only for information, and are from r²SCAN+rVV10's energies in the first supercell, counted from HSE06's valence-band top. On S1 it costs 0.01 eV more in mid-gap, and has (+1/0) at 0.97 eV; (0/−1) at 1.33 eV.", "Only the nearest neighbours are listed, so longer bonds may be left out.", "An element's sites are numbered in the order in which the structure lists them.", "Every value leaves out spin–orbit coupling, which in r²SCAN+rVV10 narrows the host's gap by 0.03 eV (3%).", "The host was relaxed with its symmetry kept. On a coarser k-mesh that both codes took, VASP's gap with the supercell's PAW files differs from our DFT code's in HSE06 by +0.014 eV (+1.0%), and in DD-RSH-CAM by +0.005 eV (+0.4%).", "DD-RSH-CAM's share of exact exchange comes from the electronic permittivity in r²SCAN, and wasn't made self-consistent. Fitted to the screening in the random-phase approximation on r²SCAN's bands, its inverse range is 1.39 Å⁻¹.", "The search can still miss a lower structure. In 91 settled defects of a random sample, twelve further random starting structures at each charge that they held lowered the least energy at some Fermi level by over 0.1 eV in 11, in r²SCAN's first supercell. The median of those falls was 0.4 eV (17% of the gap), and the largest 1.9 eV. Counting unstable charges too, 27 of 424 states fell by over 0.1 eV. This record's values include no such further random structures.", "To scale any error here, 0.1 eV is 7% of this crystal's gap in HSE06. The tests and other runs of ours that the methods' notes cite mostly used earlier builds of the programs."], "on r²SCAN+rVV10": ["Aligned by the mean electrostatic potential, HSE06's valence-band top lies 0.29 eV below r²SCAN+rVV10's, and its conduction-band bottom 0.11 eV above r²SCAN+rVV10's, whose gap is 1.03 eV with the supercell's settings. Unless it is said below, a deep level stays put while those edges move, so its depth changes by that edge's shift.", "With r²SCAN+rVV10, VASP also relaxed the states that are stable or nearly so in a larger supercell, of 96 atoms whose images lie 12.7 Å apart, and corrected them likewise. That changed their energies by +0.01 eV at +1, +0.03 eV at 0 and +0.08 eV at −1. In that cell they and the perfect crystal were last relaxed with four k-points in place of one, which by itself changed their energies by up to 0.06 eV. The results include those changes, while the structures and the relaxation that follows a capture are the first cell's. Any other charge takes the change of the nearest one that was repeated. Counting from the valence-band top, the first cell alone gave (+1/0) at 0.97 eV; (0/−1) at 1.30 eV.", "At a charge of +1, it has 3 Mo at 2.57 Å, where S had 3 Mo at 2.40 Å. At a charge of 0, with one unpaired electron and 40% of the atoms' spin on one Mo, it has 3 Mo at 2.61 to 2.71 Å and 2 S at 3.19 Å, where S had 3 Mo at 2.40 Å and 2 S at 3.18 Å, and lies 0.3 Å off the site. At a charge of −1, with two unpaired electrons and 71% of the atoms' spin on three Mo, it has 3 Mo at 2.70 Å and 6 S at 3.22 Å, where S had 3 Mo at 2.40 Å and 6 S at 3.18 Å, and lies 0.3 Å off the site.", "At a charge of 0 the defect can capture a hole from the valence-band top, which frees 1.00 eV. The atoms then move, by 1.0 amu^½ Å in mass-weighted distance, and give 0.08 eV to phonons, so the emission peaks at 0.92 eV. They relax too little within the cell for the phonons' energy to be told from noise, but by a classical estimate the band is 0.15 eV wide at half its height at 300 K. As it came, that energy is 30 meV, for a Huang–Rhys factor of 2.6, which is only for information. The two states' parabolas cross 2.7 eV up, which is the classical barrier to capture without light. Any error in HSE06's gap passes into these energies. With so little relaxation the barrier can't be told from noise either. In our tests of an earlier version of this method in GaN, emission peaks were 0.15 to 0.9 eV too low, or 4 to 26% of its gap.", "With the Fermi level at the valence-band top, the formation energy is 6.93 eV at a charge of −3. By these runs that charge is never stable, and in a larger cell the defect may not keep it.", "Br₂ is taken as no richer than at 1000 K and 1 bar, and all else is at 0 K.", "The level (0/−1) lies inside r²SCAN's own conduction band, and would leave the gap if it moved with that edge to HSE06's. The level (0/−1) lies so near the conduction-band bottom that the charge −1 may not be stable.", "The chemical potentials rest on energies at 0 K in r²SCAN+rVV10, by our DFT code, of the elements, the host and any competing phases, each relaxed within its symmetry and searched for lower magnetic states in small cells. Those phases were picked from lists of known and predicted crystals by earlier calculations and learned potentials' estimates, so one may have been missed. Unmeasured cells that seem to be only the host with a little of the guest weren't counted.", "The formation energy depends only on the difference between the two chemical potentials, and other pairs may give the same."], "on HSE06": ["Our DFT code then relaxed the perfect cell and five of the defect's structures in HSE06, on the same lattice but without dispersion forces. The perfect cell's atoms moved by up to 0.02 Å, which gained 0.12 eV, and the defect's structures were given the same moves beforehand. The valence-band top and the gap of 1.30 eV are HSE06's by our DFT code for the crystal's own cell, whose atoms were relaxed likewise, but on a k-mesh and with its symmetry kept. That narrowed the gap by 0.13 eV.", "At each structure's end our DFT code searched for a lower electronic state, with the net spin free. The atoms were held in that search, so it can miss a state that is lower only once they have moved. At a charge of −3 it found a state 0.07 eV lower, with a net moment of 0.0 μB, which isn't counted, since the host's atoms take moments in it.", "With r²SCAN+rVV10, VASP also relaxed the states that are stable or nearly so in a larger supercell, of 96 atoms whose images lie 12.7 Å apart, and corrected them likewise. That changed their energies by +0.01 eV at +1, +0.03 eV at 0 and +0.08 eV at −1. In that cell they and the perfect crystal were last relaxed with four k-points in place of one, which by itself changed their energies by up to 0.06 eV. HSE06 wasn't run in that cell, and its energies at those charges are given the same changes. Any other charge takes the change of the nearest one that was repeated.", "As the Fermi level rises through the gap, the defect's charge goes from +1 to 0, then −1. (+1/0) lies 0.90 eV above the valence-band top and 0.40 eV below the conduction-band bottom. (0/−1) lies 1.24 eV above the valence-band top and 0.06 eV below the conduction-band bottom.", "Counting from the valence-band top, the study from r²SCAN+rVV10's energies, in HSE06's gap of 1.43 eV on r²SCAN's structure, has (+1/0) at 1.00 eV; (0/−1) at 1.35 eV.", "At a charge of +1, it has 3 Mo at 2.56 Å, where S had 3 Mo at 2.39 Å. At a charge of 0, with one unpaired electron and 40% of the atoms' spin on one Mo, it has 3 Mo at 2.59 to 2.72 Å, where S had 3 Mo at 2.39 Å, and lies 0.3 Å off the site. At a charge of −1, with two unpaired electrons and 71% of the atoms' spin on three Mo, it has 3 Mo at 2.69 Å and 6 S at 3.22 Å, where S had 3 Mo at 2.39 Å and 6 S at 3.18 Å, and lies 0.3 Å off the site.", "The defect's own relaxation in HSE06 gained 0.00 eV at +1, 0.01 eV at 0, 0.01 eV at −1 and 0.12 eV at −3.", "At a charge of 0 the defect can capture a hole from the valence-band top, which frees 0.90 eV. The atoms then move, by 1.3 amu^½ Å in mass-weighted distance, and give 0.13 eV to phonons, so the emission peaks at 0.76 eV. By the forces that set off that motion, the phonons' mean energy is 29 meV, and so the Huang–Rhys factor is 4.6. That makes the band 0.15 eV wide at half its height in the cold, and 0.21 eV at 300 K. The two states' parabolas cross 1.1 eV up, which is the classical barrier to capture without light. Any error in HSE06's gap passes into these energies. Stiff modes rule the phonons' mean energy, so the Huang–Rhys factor is a lower bound. This hybrid's light, as it's calculated here, wasn't checked against measurement.", "The level (0/−1) lies so near the conduction-band bottom that the charge −1 may not be stable."], "on DD-RSH-CAM": ["Our DFT code then relaxed the perfect cell and five of the defect's structures in DD-RSH-CAM, on the same lattice but without dispersion forces. The perfect cell's atoms moved by up to 0.02 Å, which gained 0.13 eV, and the defect's structures were given the same moves beforehand. The valence-band top and the gap of 1.32 eV are DD-RSH-CAM's by our DFT code for the crystal's own cell, whose atoms were relaxed likewise, but on a k-mesh and with its symmetry kept. That narrowed the gap by 0.13 eV. DD-RSH-CAM's share of exact exchange falls from 100% at short range to 8% at long range, which is the inverse of the crystal's electronic permittivity, and is half way between at 0.3 Å. Where a band edge is made of d levels whose shell isn't full, DD-RSH-CAM's gap can be far too wide: by 1 to 3 eV in the monoxides from MnO to NiO (Liu et al., 2020, J. Phys.: Condens. Matter 32, 015502). In our tests it is 0.7 eV too wide in TiO₂, whose shell is empty, and in LiCoO₂, whose cobalt has no moment, it is 6.5 eV where HSE06 gives 4.2.", "At each structure's end our DFT code searched for a lower electronic state, with the net spin free. The atoms were held in that search, so it can miss a state that is lower only once they have moved. At a charge of −3 it found a state 0.11 eV lower, with a net moment of 0.0 μB, which isn't counted, since the host's atoms take moments in it.", "With r²SCAN+rVV10, VASP also relaxed the states that are stable or nearly so in a larger supercell, of 96 atoms whose images lie 12.7 Å apart, and corrected them likewise. That changed their energies by +0.01 eV at +1, +0.03 eV at 0 and +0.08 eV at −1. In that cell they and the perfect crystal were last relaxed with four k-points in place of one, which by itself changed their energies by up to 0.06 eV. DD-RSH-CAM wasn't run in that cell, and its energies at those charges are given the same changes. Any other charge takes the change of the nearest one that was repeated.", "As the Fermi level rises through the gap, the defect's charge goes from +1 to 0, then −1. (+1/0) lies 0.88 eV above the valence-band top and 0.44 eV below the conduction-band bottom. (0/−1) lies 1.20 eV above the valence-band top and 0.12 eV below the conduction-band bottom.", "Counting from the valence-band top, the study from r²SCAN+rVV10's energies, in HSE06's gap of 1.4 eV, has (+1/0) at 1.00 eV; (0/−1) at 1.35 eV. That puts (+1/0) 0.43 eV and (0/−1) 0.08 eV below HSE06's conduction-band bottom.", "At a charge of +1, it has 3 Mo at 2.56 Å, where S had 3 Mo at 2.39 Å. At a charge of 0, with one unpaired electron and 40% of the atoms' spin on one Mo, it has 3 Mo at 2.59 to 2.72 Å, where S had 3 Mo at 2.39 Å, and lies 0.3 Å off the site. At a charge of −1, with two unpaired electrons and 70% of the atoms' spin on three Mo, it has 3 Mo at 2.69 Å and 6 S at 3.22 Å, where S had 3 Mo at 2.39 Å and 6 S at 3.18 Å, and lies 0.3 Å off the site.", "The defect's own relaxation in DD-RSH-CAM gained 0.00 eV at +1, 0.01 eV at 0, 0.01 eV at −1 and 0.08 eV at −3.", "At a charge of 0 the defect can capture a hole from the valence-band top, which frees 0.88 eV. The atoms then move, by 1.2 amu^½ Å in mass-weighted distance, and give 0.13 eV to phonons, so the emission peaks at 0.75 eV. By the forces that set off that motion, the phonons' mean energy is 29 meV, and so the Huang–Rhys factor is 4.5. That makes the band 0.14 eV wide at half its height in the cold, and 0.20 eV at 300 K. The two states' parabolas cross 1.1 eV up, which is the classical barrier to capture without light. Any error in DD-RSH-CAM's gap passes into these energies. Stiff modes rule the phonons' mean energy, so the Huang–Rhys factor is a lower bound. This hybrid's light, as it's calculated here, wasn't checked against measurement."]}, "run_times": ["HSE06 single point, with a search for lower states, in our DFT code, 2 runs (48 atoms): 44 to 139 s each on 8 vCPUs (AMD EPYC).", "HSE06 relaxation, with a search for lower states, in our DFT code, 6 runs (48 atoms): 68 to 1,178 s each on 8 vCPUs (AMD EPYC, Intel Xeon).", "HSE06 band edges of the host in our DFT code (3 atoms): 7 s on 16 vCPUs (AMD EPYC).", "HSE06 relaxation of the host's own cell in our DFT code (3 atoms): 12 s on 8 vCPUs (AMD EPYC).", "HSE06 band edges of the host in our DFT code (3 atoms): 26 s on 8 vCPUs (Intel Xeon).", "DD-RSH-CAM single point, with a search for lower states, in our DFT code, 2 runs (48 atoms): 44 to 165 s each on 8 vCPUs (AMD EPYC).", "DD-RSH-CAM relaxation, with a search for lower states, in our DFT code, 6 runs (48 atoms): 103 to 2,050 s each on 8 vCPUs (AMD EPYC, Intel Xeon).", "DD-RSH-CAM band edges of the host in our DFT code (3 atoms): 7 s on 16 vCPUs (AMD EPYC).", "DD-RSH-CAM relaxation of the host's own cell in our DFT code (3 atoms): 15 s on 8 vCPUs (Intel Xeon).", "DD-RSH-CAM band edges of the host in our DFT code (3 atoms): 17 s on 8 vCPUs (Intel Xeon).", "HSE06 single point of a reference in our DFT code, 2 runs (4 to 32 atoms): 9 to 44 s each on 8 vCPUs (AMD EPYC).", "r²SCAN+rVV10 single point, with a search for lower states, in our DFT code, 4 runs (48 atoms): 59 to 177 s each on 8 vCPUs (AMD EPYC, Intel Xeon).", "r²SCAN+rVV10 single point of a reference in our DFT code, 2 runs (4 to 32 atoms): 3 to 9 s each on 8 vCPUs (AMD EPYC, Intel Xeon).", "G₀W₀ of the host in our DFT code (3 atoms): 116 s on 16 vCPUs (Intel Xeon).", "G₀W₀ of a doped supercell in our DFT code (48 atoms): 45 s on 16 vCPUs (AMD EPYC)."]}